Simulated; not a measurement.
{"formula": "LaAuOTe", "space_group": "Cmme", "property": "electric field gradients and quadrupole couplings", "method": {"name": "r²SCAN", "program": "dft", "known_error": "These runs use's own PAW data, which differ from the ground state's."}, "notes": ["The gradients are for atoms at rest. Vzz is the tensor's principal value of largest size. A coupling is the size of eQVzz/h, for the isotope's tabulated quadrupole moment Q (Stone, IAEA, INDC(NDS)-0833, 2021).", "Spin–orbit coupling is left out, which can move the gradients at and beside Au and Te. In our tests it moved some heavy elements' by next to nothing, and Bi's in Bi₂Se₃ by over half.", "The remaining notes are on the crystal's structure and ground state.", "With spin–orbit coupling a gap in r²SCAN is usually too narrow, so it needn't be nearer the real one than the gap without."], "caution": "Some of these results are doubtful; see the notes after them.", "values": {"sites": {"La": {"Vzz_1e21_V_per_m2": 11.8, "asymmetry": 0.47, "isotope": "139La", "quadrupole_coupling_size_MHz": 58.7, "highest_NQR_line_MHz": 12.3}, "Au": {"Vzz_1e21_V_per_m2": -28.0, "asymmetry": 0.37, "Vzz_axis": "towards a neighbouring Te", "isotope": "197Au", "quadrupole_coupling_size_MHz": 370, "highest_NQR_line_MHz": 189}, "O": {"Vzz_1e21_V_per_m2": -0.35, "asymmetry": 0.78, "isotope": "17O", "quadrupole_coupling_size_MHz": 0.214, "highest_NQR_line_MHz": 0.059}, "Te": {"Vzz_1e21_V_per_m2": -34.4, "asymmetry": 0.89}}}, "structure": {"cell": {"a": 5.969, "b": 6.017, "c": 10.331}, "sites": [["La", "4g", 0, 0.25, 0.3872], ["Au", "4e", 0.25, 0.25, 0], ["O", "4b", 0.25, 0, 0.5], ["Te", "4g", 0, 0.25, 0.7881]], "relaxed_in": "r²SCAN", "starting_structure": "a calculated one from the Open Quantum Materials Database"}, "ground_state": {"method": "r²SCAN", "program": "dft", "energy_above_hull_meV_per_atom": 51, "magnetic_order": "none"}, "notes_on_the_results": {"notes": ["By Löwdin's projections in the DFT code, Au's d orbitals hold 9.78 electrons, and dxy + dx²−y² − (dxz + dyz)/2 − dz² is +0.12, with z along the axis of Vzz. These counts move charge from anions to cations, so they compare only between sites with like neighbours, and to about 0.03 electron. A positive imbalance makes Vzz more positive, but uneven p orbitals, which aren't counted, often outweigh it.", "The gradient at Au is less sure than the known error says. Those of linear gold(I) were 11 to 38% too small, and those of square-planar gold(III) up to 1.9 mm/s off, most of all where the measured one is near zero.", "Where the asymmetry is near 1, Vzz's sign and axis say little.", "The remaining notes are on the crystal's structure and ground state.", "Without spin–orbit coupling, a narrow gap in r²SCAN of a compound of Sb, Te, Hg or Tl can be too wide as well as too narrow."]}, "run_times": {"this_property": ["r²SCAN single point with electric field gradients (8 atoms, 196 k-points): 30 s on 4 vCPUs (Intel Xeon).", "r²SCAN single point (8 atoms, 196 k-points): 15 s on 4 vCPUs (AMD EPYC).", "Together these used 3.0 vCPU-minutes."]}}